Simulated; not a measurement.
{"material": "amorphous Sc₁O₀.₉₁N₀.₃₉ on monolayer WSe₂", "family": "amorphous insulators on monolayer channels", "design": {"channel": "WSe2", "host": "Sc", "guest": null, "share": 0.1, "nitrogen": 0.3}, "what": "one periodic stack of amorphous Sc₁O₀.₉₁N₀.₃₉ and monolayer WSe₂, with two interfaces", "formula": "Sc57W12H8N23O55Se24", "method": "A stack is periodic, with one perfect trigonal prismatic sheet of 12 formula units between the two faces of a film of the insulator. The film was melted and quenched alone by the learned potential PET-MAD, with every mass set to 25 u, and four hydrogens on each face, which extra anions balance (two H₂O in an oxide). Restraints kept it within 21 Å, the anions apart, and each hydrogen on an anion near its face. That potential, with D3's dispersion, laid the sheet on the film and set the stack's height. Then r²SCAN+rVV10 relaxed its atoms for up to about eight steps at Γ, and r²SCAN at one other k-point lined up the sheet and the film's middle by the potentials at their atoms. The insulator's edges are medians over 6 cells of the glass alone, which PET-MAD quenched and r²SCAN relaxed. They are from PBE0 with 1/ε∞ of exact exchange, in one snapshot of PET-MAD's zero-point and 300 K vibrations. The sheet is cut from the 2H crystal, as r²SCAN+rVV10 relaxes that. Its edges are the free sheet's in HSE06, each moved as spin–orbit coupling moves r²SCAN's. The code is our DFT code, but for the crystal, the spin–orbit shifts and the glass's ε∞, which are VASP's.", "check_against_measurements": {"summary": "This method failed its check, against 20 barriers for holes by photoemission on MoS₂ and WS₂ of one or more layers. A change of insulator was 1.31 eV off (root mean square), where 0.5 was allowed and predicting no change gives 1.28. The values were 1.0 eV off, and the worst, one each of TiO₂ and ZnO, 2.5 eV. Three changes of channel on silica were 0.95 eV off, against 0.57. Six conduction edges by internal photoemission were from 0.4 eV too low to 1.4 eV too high. These figures are from before hydrogen was tethered to the anions in the melt. The channel's gap, which the barrier for electrons subtracts, is unchecked, as are the density, the permittivity and the bonds.", "properties": {}}, "caveats": ["The barriers rest on the dipoles of the film's faces, which the potential and the assumed amount of hydrogen set, and the standard errors leave that out. The potential feels no long-range field, and nothing keeps a film unpolarised. So a stack's barriers are for the film's middle, between faces whose own can differ by 2 eV. An insulator that is grown on a sheet may meet it quite differently, and its screening of the sheet's gap isn't included.", "A stack has a gap if r²SCAN gives it over 0.3 eV at its one k-point. The others are averaged in, and the mean is unsound if they are the majority.", "By our own rule, a cell is partly crystallised if its cations' strongest Bragg peak is over half a perfect crystal's. Glassy ones have 0.15 to 0.4 of it, and some lie between.", "The hybrid's gaps of these glasses can miss those of real films by about 2 eV either way. Silica's is 9.9 eV against a measured 8.9 (Afanas'ev and Stesmans, 2000).", "The quick quench leaves defects in some films, such as molecules of water, or silicon with under four anions."], "this_stack": {"electron_barrier_ev": 2.244, "hole_barrier_ev": -0.038, "r2scan_gap_at_one_k_point_ev": 0.961}, "mean_of_all_stacks": {"electron_barrier_ev": 1.882, "hole_barrier_ev": 0.324, "percent_with_a_gap": 100.0}, "partly_crystallised": false, "strongest_bragg_peak_of_the_cations": 0.197, "closest_pair_across_without_hydrogen": {"atoms": "Se–O", "angstrom": 2.65}, "hydrogens_on_no_anion": 0, "quench_ps": 14.1, "structure_from_learned_potential": {"lattice_angstrom": [[11.424, 0.0, 0.0], [-5.712, 9.894, 0.0], [0.0, 0.0, 25.337]], "sites_fractional": [["W", 0.1959, 0.6895, 0.0657], ["Se", 0.8624, 0.3543, 0.9997], ["Se", 0.8675, 0.3566, 0.129], ["W", 0.3606, 0.0217, 0.0665], ["Se", 0.0283, 0.6881, 0.0004], ["Se", 0.0278, 0.6887, 0.1307], ["W", 0.1948, 0.189, 0.0655], ["Se", 0.8626, 0.856, 0.9991], ["Se", 0.8616, 0.8553, 0.1312], ["W", 0.3618, 0.5214, 0.0663], ["Se", 0.0288, 0.1867, 0.9988], ["Se", 0.0289, 0.1892, 0.1312], ["W", 0.5295, 0.8574, 0.0668], ["Se", 0.1982, 0.5247, 0.9996], ["Se", 0.195, 0.5218, 0.1312], ["W", 0.5288, 0.3571, 0.0658], ["Se", 0.196, 0.0225, 0.0001], ["Se", 0.1942, 0.0222, 0.1316], ["W", 0.6965, 0.69, 0.0649], ["Se", 0.362, 0.3553, 0.9998], ["Se", 0.362, 0.355, 0.1318], ["W", 0.8623, 0.0222, 0.0655], ["Se", 0.5287, 0.691, 0.0019], ["Se", 0.5296, 0.6887, 0.1316], ["W", 0.697, 0.1874, 0.0665], ["Se", 0.3633, 0.8577, 0.0013], ["Se", 0.3612, 0.8555, 0.1323], ["W", 0.8619, 0.5226, 0.065], ["Se", 0.5306, 0.1889, 0.0028], ["Se", 0.5291, 0.1892, 0.1311], ["W", 0.0283, 0.856, 0.0654], ["Se", 0.6951, 0.5222, 0.9991], ["Se", 0.6959, 0.5244, 0.1303], ["W", 0.0324, 0.3547, 0.0642], ["Se", 0.695, 0.0218, 0.0001], ["Se", 0.6969, 0.0225, 0.1325], ["N", 0.4498, 0.9921, 0.3901], ["N", 0.353, 0.6922, 0.7281], ["O", 0.0016, 0.4629, 0.788], ["O", 0.2954, 0.9344, 0.6855], ["O", 0.4955, 0.7154, 0.6318], ["O", 0.4531, 0.3104, 0.4296], ["O", 0.3366, 0.482, 0.4193], ["Sc", 0.4236, 0.7081, 0.4263], ["Sc", 0.4198, 0.4818, 0.4966], ["O", 0.1223, 0.7211, 0.4962], ["Sc", 0.1162, 0.3736, 0.4133], ["N", 0.6365, 0.2942, 0.5282], ["Sc", 0.388, 0.9277, 0.8784], ["Sc", 0.658, 0.6823, 0.6166], ["Sc", 0.4982, 0.0981, 0.5558], ["Sc", 0.642, 0.8174, 0.8547], ["O", 0.2182, 0.0111, 0.4813], ["O", 0.6757, 0.2589, 0.4094], ["O", 0.5216, 0.1451, 0.2977], ["O", 0.5871, 0.6097, 0.7093], ["Sc", 0.1788, 0.5857, 0.5324], ["N", 0.1735, 0.8083, 0.8824], ["Sc", 0.802, 0.0456, 0.5663], ["O", 0.3974, 0.1956, 0.7467], ["O", 0.5688, 0.9677, 0.712], ["O", 0.7037, 0.6461, 0.3601], ["Sc", 0.6044, 0.336, 0.273], ["Sc", 0.068, 0.9497, 0.3435], ["Sc", 0.388, 0.6063, 0.9], ["N", 0.0493, 0.753, 0.368], ["O", 0.6856, 0.8222, 0.5535], ["N", 0.7218, 0.2396, 0.7769], ["Sc", 0.9201, 0.6923, 0.652], ["Sc", 0.9061, 0.9924, 0.8052], ["O", 0.909, 0.8139, 0.498], ["Sc", 0.2804, 0.6134, 0.65], ["N", 0.7721, 0.5865, 0.5981], ["N", 0.4506, 0.3486, 0.654], ["O", 0.8769, 0.2663, 0.2827], ["Sc", 0.0391, 0.6092, 0.4312], ["Sc", 0.3295, 0.3734, 0.6035], ["O", 0.3499, 0.7883, 0.2981], ["O", 0.5086, 0.5073, 0.5688], ["N", 0.4727, 0.9937, 0.8078], ["N", 0.7927, 0.4501, 0.3093], ["O", 0.9425, 0.8142, 0.2805], ["Sc", 0.9575, 0.0248, 0.6672], ["Sc", 0.8129, 0.4515, 0.7864], ["Sc", 0.0349, 0.8001, 0.8226], ["O", 0.3988, 0.6505, 0.5035], ["Sc", 0.494, 0.8186, 0.5564], ["O", 0.3044, 0.7454, 0.5868], ["Sc", 0.3645, 0.1371, 0.664], ["Sc", 0.8932, 0.0692, 0.4325], ["O", 0.001, 0.0732, 0.5673], ["O", 0.5575, 0.1928, 0.632], ["N", 0.568, 0.6242, 0.8785], ["N", 0.1152, 0.4502, 0.6995], ["Sc", 0.7677, 0.713, 0.7421], ["Sc", 0.8843, 0.4213, 0.2434], ["N", 0.1975, 0.4522, 0.5896], ["N", 0.0849, 0.1947, 0.4527], ["Sc", 0.5065, 0.4945, 0.3773], ["Sc", 0.9213, 0.6482, 0.5354], ["Sc", 0.1735, 0.6861, 0.3316], ["Sc", 0.2914, 0.8933, 0.4496], ["Sc", 0.6646, 0.0416, 0.7861], ["Sc", 0.8391, 0.3339, 0.3567], ["Sc", 0.5502, 0.7777, 0.7085], ["O", 0.4848, 0.362, 0.3249], ["N", 0.4546, 0.9398, 0.4979], ["Sc", 0.8598, 0.3414, 0.5127], ["Sc", 0.5244, 0.1978, 0.8021], ["O", 0.0649, 0.6055, 0.2596], ["Sc", 0.4835, 0.409, 0.7305], ["Sc", 0.9404, 0.2929, 0.7377], ["Sc", 0.7091, 0.5822, 0.8598], ["O", 0.794, 0.1252, 0.4862], ["O", 0.2451, 0.0894, 0.3748], ["O", 0.8545, 0.5137, 0.4681], ["Sc", 0.864, 0.6473, 0.3281], ["O", 0.3074, 0.0413, 0.5871], ["O", 0.3075, 0.3733, 0.7597], ["O", 0.9145, 0.2067, 0.3794], ["N", 0.6543, 0.8613, 0.4323], ["Sc", 0.2532, 0.1795, 0.4483], ["O", 0.6895, 0.966, 0.3122], ["Sc", 0.2228, 0.8505, 0.616], ["Sc", 0.0875, 0.2741, 0.5293], ["N", 0.9739, 0.1252, 0.7441], ["Sc", 0.0777, 0.9623, 0.5377], ["Sc", 0.5044, 0.9645, 0.316], ["Sc", 0.247, 0.5075, 0.7691], ["N", 0.2361, 0.5399, 0.8497], ["O", 0.6815, 0.8467, 0.7731], ["Sc", 0.7174, 0.757, 0.4837], ["O", 0.603, 0.5599, 0.461], ["Sc", 0.1846, 0.1688, 0.7506], ["N", 0.0647, 0.4273, 0.4797], ["O", 0.7805, 0.0206, 0.8494], ["O", 0.8343, 0.7751, 0.8239], ["O", 0.0393, 0.4846, 0.3697], ["Sc", 0.6974, 0.8216, 0.358], ["O", 0.8948, 0.5792, 0.8526], ["Sc", 0.6736, 0.1173, 0.6592], ["O", 0.1676, 0.1131, 0.6751], ["O", 0.6078, 0.0144, 0.5861], ["Sc", 0.1004, 0.5981, 0.8518], ["O", 0.4855, 0.6749, 0.3492], ["O", 0.0562, 0.0977, 0.2874], ["N", 0.8877, 0.617, 0.7321], ["Sc", 0.8882, 0.1097, 0.3094], ["Sc", 0.4525, 0.1739, 0.3688], ["Sc", 0.069, 0.6089, 0.7277], ["O", 0.8084, 0.0505, 0.6441], ["O", 0.0407, 0.8131, 0.5885], ["O", 0.254, 0.7049, 0.4112], ["O", 0.903, 0.96, 0.3678], ["Sc", 0.6118, 0.3903, 0.5982], ["O", 0.8414, 0.3003, 0.6734], ["O", 0.4756, 0.8085, 0.8877], ["Sc", 0.3578, 0.8734, 0.7465], ["N", 0.4421, 0.15, 0.883], ["O", 0.1632, 0.7469, 0.785], ["O", 0.0977, 0.6584, 0.6523], ["O", 0.6264, 0.4393, 0.8003], ["O", 0.2836, 0.2947, 0.5273], ["Sc", 0.0004, 0.4081, 0.626], ["Sc", 0.647, 0.3865, 0.4599], ["N", 0.1017, 0.0108, 0.8112], ["O", 0.7126, 0.368, 0.2103], ["N", 0.8387, 0.8147, 0.6727], ["Sc", 0.6046, 0.0397, 0.4443], ["O", 0.916, 0.2562, 0.5701], ["O", 0.9725, 0.5089, 0.5637], ["H", 0.4322, 0.6915, 0.3227], ["H", 0.9266, 0.8432, 0.247], ["H", 0.1209, 0.6648, 0.2318], ["H", 0.1282, 0.1567, 0.2642], ["H", 0.5188, 0.2038, 0.9091], ["H", 0.1739, 0.0411, 0.8402], ["H", 0.1444, 0.8161, 0.9198], ["H", 0.3672, 0.1672, 0.8958]]}, "structure_after_r2scan": {"lattice_angstrom": [[11.424, 0.0, 0.0], [-5.712, 9.894, 0.0], [0.0, 0.0, 25.337]], "sites_fractional": [["W", 0.2159, 0.7478, 0.067], ["Se", 0.8818, 0.4142, 0.0009], ["Se", 0.8862, 0.4126, 0.1306], ["W", 0.3803, 0.081, 0.0662], ["Se", 0.0459, 0.7475, 0.0035], ["Se", 0.0492, 0.7479, 0.1334], ["W", 0.2145, 0.2465, 0.0666], ["Se", 0.8822, 0.9142, 0.0013], ["Se", 0.8813, 0.915, 0.1336], ["W", 0.3835, 0.5826, 0.0667], ["Se", 0.0479, 0.245, 1.0], ["Se", 0.049, 0.2478, 0.1324], ["W", 0.5495, 0.915, 0.0673], ["Se", 0.216, 0.5829, 0.0001], ["Se", 0.2159, 0.5808, 0.1325], ["W", 0.5502, 0.416, 0.067], ["Se", 0.2132, 0.0794, 0.0005], ["Se", 0.2165, 0.0824, 0.1334], ["W", 0.7162, 0.7466, 0.0674], ["Se", 0.3815, 0.4137, 0.0006], ["Se", 0.382, 0.4147, 0.1324], ["W", 0.8808, 0.0809, 0.0669], ["Se", 0.5532, 0.7502, 0.0018], ["Se", 0.5492, 0.7477, 0.1333], ["W", 0.7146, 0.2462, 0.067], ["Se", 0.3821, 0.9144, 0.0012], ["Se", 0.3819, 0.9152, 0.1328], ["W", 0.8804, 0.5799, 0.0679], ["Se", 0.5494, 0.2493, 0.0016], ["Se", 0.547, 0.2466, 0.1323], ["W", 0.0486, 0.9159, 0.068], ["Se", 0.7168, 0.5814, 0.0005], ["Se", 0.7147, 0.5796, 0.1339], ["W", 0.052, 0.4139, 0.0654], ["Se", 0.7147, 0.0805, 0.0004], ["Se", 0.7151, 0.0812, 0.1336], ["N", 0.4503, 0.9842, 0.3884], ["N", 0.3501, 0.6686, 0.7271], ["O", 0.9919, 0.4374, 0.7891], ["O", 0.2953, 0.9151, 0.6837], ["O", 0.4794, 0.6496, 0.6314], ["O", 0.4531, 0.3093, 0.4306], ["O", 0.3416, 0.4834, 0.4138], ["Sc", 0.424, 0.7059, 0.4249], ["Sc", 0.4257, 0.4703, 0.4875], ["O", 0.1212, 0.7135, 0.4974], ["Sc", 0.1209, 0.3748, 0.4103], ["N", 0.6311, 0.2745, 0.5275], ["Sc", 0.3672, 0.8914, 0.8753], ["Sc", 0.6634, 0.6708, 0.6068], ["Sc", 0.4902, 0.0796, 0.5556], ["Sc", 0.5995, 0.7902, 0.852], ["O", 0.215, 0.0015, 0.4805], ["O", 0.6692, 0.2504, 0.4085], ["O", 0.5256, 0.1437, 0.2967], ["O", 0.5573, 0.5732, 0.7302], ["Sc", 0.1758, 0.5745, 0.5319], ["N", 0.1536, 0.7732, 0.8815], ["Sc", 0.8039, 0.0369, 0.5632], ["O", 0.3855, 0.1628, 0.7465], ["O", 0.568, 0.9406, 0.7088], ["O", 0.7092, 0.6514, 0.3477], ["Sc", 0.6012, 0.3345, 0.2737], ["Sc", 0.0707, 0.9509, 0.3453], ["Sc", 0.3706, 0.5745, 0.9055], ["N", 0.0485, 0.753, 0.3699], ["O", 0.6818, 0.8104, 0.5501], ["N", 0.715, 0.2141, 0.7762], ["Sc", 0.911, 0.6735, 0.655], ["Sc", 0.8862, 0.9547, 0.8129], ["O", 0.9051, 0.7919, 0.4995], ["Sc", 0.2712, 0.5931, 0.6504], ["N", 0.7708, 0.5619, 0.6005], ["N", 0.4337, 0.3294, 0.6516], ["O", 0.8787, 0.2689, 0.2813], ["Sc", 0.0354, 0.6027, 0.4319], ["Sc", 0.3568, 0.4067, 0.5994], ["O", 0.3442, 0.7845, 0.2956], ["O", 0.5305, 0.497, 0.558], ["N", 0.475, 0.9592, 0.8077], ["N", 0.7852, 0.4437, 0.3114], ["O", 0.9656, 0.8293, 0.2777], ["Sc", 0.9316, 0.9915, 0.6768], ["Sc", 0.8029, 0.4255, 0.7883], ["Sc", 0.0169, 0.7625, 0.8192], ["O", 0.4006, 0.6366, 0.5008], ["Sc", 0.4899, 0.8057, 0.5519], ["O", 0.3083, 0.7323, 0.5881], ["Sc", 0.3451, 0.1141, 0.6617], ["Sc", 0.8986, 0.0699, 0.4317], ["O", 0.9934, 0.0582, 0.5505], ["O", 0.5441, 0.1704, 0.6316], ["N", 0.5569, 0.6074, 0.8827], ["N", 0.109, 0.4271, 0.7008], ["Sc", 0.749, 0.6816, 0.7458], ["Sc", 0.8806, 0.425, 0.2459], ["N", 0.191, 0.4411, 0.5889], ["N", 0.093, 0.1989, 0.4475], ["Sc", 0.5159, 0.5015, 0.3723], ["Sc", 0.9184, 0.6323, 0.5375], ["Sc", 0.1717, 0.6852, 0.3328], ["Sc", 0.2875, 0.8857, 0.4472], ["Sc", 0.6674, 0.0173, 0.7818], ["Sc", 0.8365, 0.3299, 0.3574], ["Sc", 0.5467, 0.745, 0.7066], ["O", 0.4796, 0.3554, 0.324], ["N", 0.4504, 0.9225, 0.4955], ["Sc", 0.8599, 0.3302, 0.5114], ["Sc", 0.5183, 0.1674, 0.801], ["O", 0.0369, 0.6207, 0.2637], ["Sc", 0.4626, 0.3731, 0.733], ["Sc", 0.9329, 0.2703, 0.7374], ["Sc", 0.6952, 0.5581, 0.8597], ["O", 0.7935, 0.1215, 0.4839], ["O", 0.2507, 0.0829, 0.3755], ["O", 0.8514, 0.5, 0.4687], ["Sc", 0.8771, 0.6516, 0.3214], ["O", 0.2928, 0.0168, 0.5854], ["O", 0.2857, 0.3332, 0.7631], ["O", 0.9137, 0.2054, 0.3781], ["N", 0.6565, 0.8595, 0.4304], ["Sc", 0.2545, 0.1731, 0.4481], ["O", 0.6918, 0.9674, 0.3092], ["Sc", 0.214, 0.827, 0.6164], ["Sc", 0.0923, 0.2664, 0.5277], ["N", 0.949, 0.0906, 0.7506], ["Sc", 0.0779, 0.9442, 0.5383], ["Sc", 0.5031, 0.9594, 0.3136], ["Sc", 0.2453, 0.4829, 0.7685], ["N", 0.2339, 0.5188, 0.8501], ["O", 0.6767, 0.8252, 0.7731], ["Sc", 0.7211, 0.7512, 0.4795], ["O", 0.6106, 0.5608, 0.4508], ["Sc", 0.1649, 0.1305, 0.7549], ["N", 0.0649, 0.4234, 0.477], ["O", 0.7562, 0.9789, 0.8556], ["O", 0.8214, 0.7418, 0.8242], ["O", 0.0377, 0.4842, 0.3673], ["Sc", 0.6999, 0.8239, 0.3547], ["O", 0.8801, 0.5488, 0.855], ["Sc", 0.6661, 0.0974, 0.6573], ["O", 0.1378, 0.0635, 0.681], ["O", 0.6039, 0.9976, 0.5844], ["Sc", 0.0909, 0.57, 0.8509], ["O", 0.4879, 0.6793, 0.3468], ["O", 0.0639, 0.1058, 0.2891], ["N", 0.8863, 0.6024, 0.7374], ["Sc", 0.8906, 0.1122, 0.3085], ["Sc", 0.4572, 0.1706, 0.3691], ["Sc", 0.0631, 0.5851, 0.729], ["O", 0.8124, 0.0404, 0.6411], ["O", 0.0296, 0.7946, 0.5925], ["O", 0.2511, 0.6992, 0.4103], ["O", 0.9037, 0.9596, 0.3672], ["Sc", 0.6052, 0.3687, 0.5978], ["O", 0.8342, 0.2808, 0.6733], ["O", 0.4458, 0.7766, 0.8976], ["Sc", 0.3582, 0.8497, 0.7436], ["N", 0.4387, 0.1123, 0.8839], ["O", 0.1625, 0.7226, 0.7851], ["O", 0.0917, 0.6364, 0.6534], ["O", 0.6133, 0.4029, 0.8041], ["O", 0.2883, 0.2977, 0.5257], ["Sc", 0.995, 0.3911, 0.6256], ["Sc", 0.6452, 0.3757, 0.4603], ["N", 0.0834, 0.9754, 0.815], ["O", 0.7152, 0.3874, 0.2096], ["N", 0.8025, 0.7771, 0.6731], ["Sc", 0.605, 0.031, 0.443], ["O", 0.9162, 0.2443, 0.5685], ["O", 0.9741, 0.4962, 0.5629], ["H", 0.432, 0.694, 0.3208], ["H", 0.95, 0.8771, 0.2499], ["H", 0.0761, 0.6921, 0.2373], ["H", 0.1466, 0.1767, 0.2743], ["H", 0.5229, 0.16, 0.907], ["H", 0.1579, 0.0017, 0.8427], ["H", 0.1176, 0.7793, 0.9176], ["H", 0.377, 0.144, 0.8996]]}, "definitions": "The barrier for holes is the channel's valence edge less the insulator's, and that for electrons is the insulator's conduction edge less the channel's. By our own rule, the glass's valence edge passes over one filled level for every 20 anions, which in oxides usually puts it 0.2 to 0.7 eV under the highest, and with nitrogen can put it further. Its conduction edge passes over up to as many empty levels that are spread over fewer than ten atoms.", "run_times": ["r²SCAN and HSE06 on the channel in our DFT code, 2 runs (3 to 12 atoms): 24 to 45 s each on 16 vCPUs (AMD EPYC, Intel Xeon).", "melt, quench and vibrations of the glass with PET-MAD, 6 runs (106 atoms): 2,208 to 2,354 s each on 4 vCPUs (AMD EPYC).", "r²SCAN relaxation of the glass in our DFT code, 6 runs (106 atoms): 88 to 335 s each on 16 vCPUs (AMD EPYC, Intel Xeon).", "levels of the glass in our DFT code, once with HSE06 and twice with dielectric-dependent PBE0, 6 runs (106 atoms): 229 to 548 s each on 16 vCPUs (AMD EPYC, Intel Xeon).", "melt and quench of the film with PET-MAD, 16 runs (143 atoms): 2,053 to 2,684 s each on 4 vCPUs (AMD EPYC).", "relaxation of the sheet on the film with PET-MAD and D3, 16 runs (179 atoms): 189 to 720 s each on 4 vCPUs (AMD EPYC).", "r²SCAN+rVV10 relaxation of the stack in our DFT code, 16 runs (179 atoms): 80 to 306 s each on 16 vCPUs (AMD EPYC, Intel Xeon)."]}